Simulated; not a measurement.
{"formula": "K4RhIr3S8", "space_group": "R-3m", "property": "spin–orbit splittings at the band edges", "method": {"name": "r²SCAN with spin–orbit coupling", "program": "dft", "known_error": "In our tests on 11 semiconductors with no atom heavier than tellurium, r²SCAN's split-off energies were typically 5% under the measured ones (in Carrier and Wei, arXiv:cond-mat/0403409), while its gaps are usually too narrow, and its spin splittings have had only one test against measurement (Sakano et al., arXiv:1205.3005)."}, "notes": ["The bands, and so the gap, were made self-consistent with spin–orbit coupling, with no atom moved.", "The crystal has an inversion, which with time reversal keeps every level twofold, so no band's spins are split.", "Coordinates of k are in the reciprocal axes of the conventional cell.", "The remaining notes are on the crystal's structure and ground state.", "The gap in r²SCAN is typically 20 to 30% too narrow, by our tests."], "values": {"r²SCAN_gap_without_the_coupling_eV": 1.17, "r²SCAN_gap_with_the_coupling_eV": 1.14, "valence_top_at": "near k = (0, 0.33, 1.17)", "conduction_bottom_at": "zone-boundary point k = (0, 0.5, 1)", "valence_spin_splitting_meV": 0, "valence_spin_splitting_coefficient_α_eV_Å": 0, "conduction_spin_splitting_meV": 0, "conduction_spin_splitting_coefficient_α_eV_Å": 0}, "structure": {"cell": {"a": 7.403, "c": 20.194}, "sites": [["K", "3a", 0, 0, 0], ["K", "9e", 0.5, 0, 0], ["Rh", "3b", 0, 0, 0.5], ["Ir", "9d", 0.5, 0, 0.5], ["S", "6c", 0, 0, 0.2222], ["S", "18h", 0.1663, 0.8337, 0.1108]], "relaxed_in": "r²SCAN", "starting_structure": "a calculated one from the Alexandria database"}, "ground_state": {"method": "r²SCAN", "program": "dft", "energy_above_hull_meV_per_atom": 0, "magnetic_order": "none"}, "notes_on_the_results": {"notes": ["Without the coupling, neither edge is a threefold level that lies clear of the other bands, so no split-off energy is given."]}, "run_times": {"this_property": ["r²SCAN+SOC single point with band energies (16 atoms, 3×3×3 k-mesh, with a search for the band edges over many further k-points): 14 s on 16 vCPUs (Intel Xeon)."]}}